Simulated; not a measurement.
{"formula": "Ag2O(SeO4)", "space_group": "Pnnm", "property": "orbital make-up of the electronic states", "method": {"name": "r²SCAN, with Löwdin's projections of the states", "program": "our DFT code", "known_error": "In our tests on 61 crystals, our DFT code and VASP agreed within 0.05 eV on a centre and 1 point on a share nine times in ten, but another choice of orbitals often changes a share by 10 to 60% of itself, and typically moves a centre by 0.1 eV, or by 0.3 for an early metal's d and 0.7 for a metal's p."}, "notes": ["Our DFT code projects the states on free atoms' orbitals, made orthogonal by Löwdin's method, and our own script averages over energy, so counts and shares are approximate.", "A shell's centre is the mean energy of the middle 80% of its filled states, over all its element's atoms, and its marks are the means around their 10% and 90% points. Its count includes its share of the bonds, so a formally empty shell has one too.", "What a shell has below the lowest energy that is counted, as in the 2s bands of N, O and F, is left out, so its count can be short.", "Energies are from the valence-band top, and states are counted down to −12 eV. A shell may have gaps between its marks, so its centre is a mean and needn't be a level. Weight in a distant band can pull a mark far out, and the centre too.", "The shares of the highest filled and the lowest empty state are means over any states that are degenerate with them. Those within 0.3 eV can differ, since a flatter band nearby can outweigh that state.", "The rest of the states lies in shells that aren't named, such as most elements' outer s, or in no orbital, as between the atoms. Most metals' empty p shells aren't projected on, so their neighbours' counts and shares take in part of that weight.", "These states are calculated without spin–orbit coupling, which would split Se 4p.", "The remaining notes are on the crystal's structure and ground state.", "r²SCAN can choose the wrong magnetic order, or give one to a crystal that really has none."], "caution": "The crystal's structure or ground state is in some doubt; see the notes after the results.", "structure": {"cell": {"a": 8.929, "b": 9.168, "c": 6.635}, "sites": [["Ag", "4e", 0, 0, 0.2466], ["Ag", "4g", 0.3398, 0.122, 0], ["Se", "4g", 0.2782, 0.7435, 0], ["O", "4g", 0.1179, 0.0632, 0], ["O", "4g", 0.3666, 0.5783, 0], ["O", "4g", 0.4105, 0.8704, 0], ["O", "8h", 0.1772, 0.7533, 0.2047]], "relaxed_in": "r²SCAN", "starting_structure": "a calculated one from the Alexandria database"}, "values": {"filled_shells": {"Ag 4d": {"electrons_per_atom": 9.4, "centre_eV": -3.13, "lower_mark_eV": -5.5, "upper_mark_eV": -1.3}, "Se 4p": {"electrons_per_atom": 1.4, "centre_eV": -6.95, "lower_mark_eV": -7.9, "upper_mark_eV": -3.6}, "O 2p": {"electrons_per_atom": 4.9, "centre_eV": -3.9, "lower_mark_eV": -7.4, "upper_mark_eV": -1.3}}, "shares_within_0.3_eV_of_the_valence_band_top_percent": {"Ag 4d": 48, "O 2p": 46, "the rest": 6}, "shares_within_0.3_eV_of_the_conduction_band_bottom_percent": {"O 2p": 51, "Ag 4d": 40, "Se 4p": 1, "the rest": 8}, "shares_of_the_highest_filled_state_percent": {"O 2p": 49, "Ag 4d": 46, "the rest": 5}, "shares_of_the_lowest_empty_state_percent": {"O 2p": 52, "Ag 4d": 41, "the rest": 7}}, "ground_state": {"method": "r²SCAN", "program": "our DFT code", "energy_above_hull_meV_per_atom": 95, "magnetic_order": "antiferromagnetic"}, "notes_on_the_results": {"notes": ["The remaining notes are on the crystal's structure and ground state.", "In r²SCAN, a gap as narrow as this crystal's is often half the real one, or less."]}, "run_times": {"this_property": ["Our DFT code, r²SCAN single point with density of states (32 atoms, 80 k-points, 378-point k-mesh for the density of states, spin-polarised): 13 min on 16 vCPUs (Intel Xeon)."]}}